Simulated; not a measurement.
{"formula": "Pt2B", "space_group": "P6_3/mmc", "property": "relaxed structure and ground state", "method": {"name": "r²SCAN-L", "program": "VASP 6.6.1", "in_general": "The crystal is relaxed with density functional theory in VASP, a plane-wave PAW code, using r²SCAN-L, a meta-GGA functional that takes the density's Laplacian in place of the orbitals' kinetic energy, with spin. DFT starts from a learned potential's guess (PET-MAD or PET-OMat) where that lies near the starting structure, and from the starting structure too where the guess goes far. A few collinear magnetic orders are tried wherever a moment survives, and the relaxation keeps the starting symmetry unless such an order lowers it. All this is at 0 K, for perfectly ordered crystals, without zero-point energy, spin–orbit coupling, a Hubbard U or long-range dispersion forces. VASP gives the energies, forces and stresses, and our own optimiser moves the atoms and the cell, with the stress corrected for the finite cutoff. With moments it converges badly in VASP at these settings. In our tests on 16 small magnets a tenth of its runs failed, and only four crystals had a result after four or more hours on 16 CPUs. Four elements that it doesn't take here converged in it to energies that seem too low by over 0.1 eV per atom, and a compound could do the same.", "caveats": ["In our tests this functional took one or more elements, which it isn't run on, to energies that seem too low by over 0.1 eV per atom. A compound could do the same."]}, "structure": {"cell": {"a": 2.956, "c": 10.389}, "sites": [["Pt", "4f", "1/3", "2/3", 0.6165], ["B", "2c", "1/3", "2/3", 0.25]], "relaxed_in": "r²SCAN-L", "starting_structure": "a calculated one from the Materials Project", "before_relaxation": {"space_group": "P6_3/mmc", "cell": {"a": 2.928, "c": 10.357}, "sites": [["Pt", "4f", "1/3", "2/3", 0.6162], ["B", "2c", "1/3", "2/3", 0.25]]}}, "values": {"volume_Å3_per_atom": 13.11, "density_g_per_cm3": 16.93, "formation_energy_eV_per_atom": -0.151, "band_gap_eV": 0.0, "magnetic_order": "none"}, "notes_on_the_results": {"notes": ["Relaxed Pt₂B: space group P6_3/mmc, 6 atoms in the primitive cell, 13.11 Å³ per atom, 16.93 g/cm³", "Neighbours: Pt has 3 B at 2.20 Å and 10 Pt (1 at 2.77 and 9 at 2.96 Å). B has 6 Pt at 2.20 Å [BPt₆ trigonal prism].", "Formation energy: −0.151 eV per atom, from fcc Pt (space group Fm-3m) and α-rhombohedral B (space group R-3m).", "Magnetism: no moments. No lower state came from starting with parallel spins.", "Band gap (r²SCAN-L): none, so it is a metal. The density of states at the Fermi level, averaged over about 0.1 eV, is 0.59 per eV per atom."], "on_the_method": {"caveats": ["This is the hexagonal structure that was first published. A later study finds Pt₂B to be monoclinic."]}}, "run_times": {"this_calculation": ["VASP, r²SCAN-L single point, 4 runs (6 atoms): from 39 s (363 k-points, light settings) to 86 s (676 k-points) on 4 vCPUs (Intel Xeon), summing to 3.9 min.", "The learned potential PET-OMat, finite-difference Hessian to precondition DFT's relaxation (6 atoms): 12 s on 4 vCPUs (AMD EPYC).", "VASP, r²SCAN-L relaxation (6 atoms, 300 k-points, 4 steps): 4.6 min on 4 vCPUs (AMD EPYC).", "VASP, r²SCAN-L single point with band energies (6 atoms, 676 k-points, bands at 124 k-points): 98 s on 16 vCPUs (AMD EPYC).", "Together these used 61 vCPU-minutes."]}}